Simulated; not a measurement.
{"property": "adsorption energy beyond DFT", "adsorbate": "SiH3(NMe2)", "adsorbate_name": "(dimethylamino)silane", "adsorbate_formula": "C2H9NSi", "surface": "bare monoclinic ZrO₂(-111)", "series": ["Adsorption of the dimethylaminosilanes on bare monoclinic ZrO₂(-111), changing the number of amino groups", "Adsorption of the monoaminosilanes on bare monoclinic ZrO₂(-111), changing the amino group", "Adsorption of SiH3(NMe2) on bare oxides, changing the oxide", "Adsorption of SiH3(NMe2) on monoclinic ZrO₂(-111), changing how the surface is ended"], "definition": "The energy of the slab with one adsorbate, less those of the relaxed clean slab and the free adsorbate, so that a negative one means binding. It has no zero-point, thermal or spin–orbit term.", "slab": "The slab was cut from the bulk crystal, with 3 trilayers, of which the lowest is held. Its back is bare and relaxed. Its cell has 72 O and 36 Zr, and one adsorbate on one side, which is 0.75 per nm².", "structures": "A value beyond DFT is from single points on r²SCAN+rVV10's lattice and structures, and not at its own minimum. The structure with the adsorbate is the lowest found in which it stays whole, from poses that learned potentials proposed. Its Si is bonded to 1 O of the surface; 1 of its H is bonded to 1 Zr of the surface; its N is bonded to 1 Zr of the surface.", "methods": {"RPA": "Exact exchange and the RPA's correlation on PBEsol's orbitals, with PAW, cutoffs of 570 eV for the orbitals and 200 eV for the response, and the DFT code's own corrections for that cutoff and for the mesh. It takes the whole slab, without spin, in a cell 22 Å high, with the Γ point, and the free adsorbate in a box. rSE adds renormalised single excitations.", "the functionals": "Plane-wave PAW DFT, with a dipole correction and Gaussian smearing of 0.01 eV, extrapolated to none. r²SCAN+rVV10 relaxed the slabs at a cutoff of 570 eV with the Γ point. rev-vdW-DF2, RPBE-D3, HSE06-D3 and ωB97M-V are self-consistent single points on those structures, at 510 eV (570 for ωB97M-V). D3 is the dftd3 library's, with zero damping for RPBE and Becke–Johnson damping for HSE06. The free adsorbate is in a box, at Γ, relaxed from a conformer that the learned potential OrbMol chose. The DFT code's cutoffs are the middle of a smooth edge, and its single points have its search for lower electronic states. The slab's runs have no spin, and that with the adsorbate was tested for a magnetic state."}, "known_errors": {"beyond DFT": "This sort of face and adsorbate is unchecked against measurements. Against 13 measured energies of small molecules on bare TiO₂, RPA+rSE erred by 0.23 eV (29%) on average, nearly all by binding too strongly, which missed our marks; RPA erred by 0.06 eV (8%) on average, which met our marks; r²SCAN+rVV10 erred by 0.14 eV (18%) in the same cases. rSE can overshoot in bonds to a metal with an empty d shell. In 76 adsorptions on covalent faces, mostly weak ones (with a median of 0.4 eV), correcting a cluster to CCSD(T) moved RPA+rSE by 0.03 eV (6%) on average, and the RPA alone lay 0.09 eV (17%) from the result. In tests of convergence alone, a finer mesh or a higher response cutoff moved the RPA by 0.01 eV (1%) on average.", "the functionals": "Against 25 measured energies of small molecules on bare MgO, TiO₂ and ZnO, r²SCAN+rVV10 passed our check. It missed them by 0.12 eV on average (20% of their mean), always binding too strongly, and changes between like cases by 0.08 eV (23%). The other methods' errors in the energies were 9% in rev-vdW-DF2, 17% in RPBE-D3, 24% in HSE06-D3 and 19% in ωB97M-V. None of those adsorbates had Si, so this case counts as unchecked. In 76 adsorptions of molecules on silicon and, less often, its oxide and nitride, mostly weak ones, the mean differences from our values corrected to CCSD(T) were 8% (0.05 eV) for r²SCAN+rVV10, 10% for rev-vdW-DF2, 12% for ωB97M-V, 15% for RPBE-D3 and 17% for HSE06-D3. In 70 random cases, two searches that were at least as thorough as this one differed by over 0.05 eV in five (by up to 1.2 eV, or about 50%), and in a sixth only one of them found a minimum with the molecule whole. So a lower structure is missed in a few per cent or more. In 25 cases, 1.3 to 2 times the area moved the energy by 0.02 eV on average (1%), and 0.19 at most. In 27 cases on nine crystalline faces, a slab half as thick again moved it by 0.01 eV on average (1%) and 0.08 at most, but on rutile TiO₂(110) the thickness moved it by up to 0.3 eV (12%)."}, "adsorption_energy_eV": {"RPA+rSE": -1.7, "RPA": -1.42, "r²SCAN+rVV10": -1.72, "rev-vdW-DF2": -1.36, "RPBE-D3": -1.24, "HSE06-D3": -1.89, "ωB97M-V": -1.81}, "agreement": "All the methods agree on the sign.", "parts_of_RPA+rSE_eV": {"without_correlation": 0.37, "RPA_correlation": -1.79, "single_excitations": -0.28}, "structure": {"about": "In Å, from the slab's nearest atom, with z along the outward normal.", "cell_ang": [[11.97, 0.0, 0.0], [-4.981, 11.115, 0.0], [0.0, 0.0, 30.0]], "adsorbate": ["Si 0.37 1.07 1.24", "H -1.28 1.47 1.00", "H 0.01 0.75 2.65", "H 1.85 0.73 1.24", "C 1.95 3.25 1.91", "N 0.80 2.88 1.05", "C -0.30 3.79 1.44", "H 1.69 3.17 2.97", "H 2.23 4.29 1.72", "H 2.80 2.61 1.70", "H -0.48 3.73 2.52", "H -0.08 4.82 1.19", "H -1.25 3.45 1.00"], "nearest_atoms_of_the_slab": ["O 0.00 0.00 0.00", "Zr -1.81 0.89 -0.92", "O -2.92 2.77 -0.52", "O 3.44 2.62 -0.63", "O 0.31 4.84 -1.23", "Zr -1.71 4.29 -1.26", "Zr 1.46 3.04 -1.35", "O -0.55 2.45 -1.33", "O 2.78 -1.03 -0.54", "O 0.46 7.32 -0.04", "Zr 3.96 0.58 -1.18", "O 1.90 1.04 -1.97", "O -2.30 6.37 -0.59", "O 3.44 6.45 -0.49", "O -2.96 -1.06 -0.54", "Zr 0.97 -0.96 -1.60", "Zr 1.56 6.51 -1.48", "Zr 4.58 4.54 -0.95", "O -0.84 -0.11 -2.46", "O 6.11 3.67 -0.04"]}, "run_times": ["the RPA on PBEsol's orbitals, in the DFT code (121 atoms): 62 s on one H200.", "the RPA on PBEsol's orbitals, in the DFT code (108 atoms): 62 s on one H100.", "the RPA on PBEsol's orbitals, for the free adsorbate, in the DFT code (13 atoms): 30 s on one H200."]}